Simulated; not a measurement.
{"formula": "NiZnGe", "space_group": "I4/mmm", "property": "band gap", "method": {"name": "HSE06, without phonons or spin–orbit coupling", "program": "dft", "known_error": "In our tests HSE06 closed several narrow gaps, of up to 0.3 eV, and an optical one of 0.75 eV. A zero can also be false where the real crystal has a lower symmetry."}, "caution": "The crystal's structure or ground state is in some doubt; see the notes after the results.", "structure": {"cell": {"a": 3.992, "c": 11.037}, "sites": [["Ni", "4e", 0, 0, 0.1258], ["Zn", "4c", 0, 0.5, 0], ["Ge", "4d", 0, 0.5, 0.25]], "relaxed_in": "r²SCAN", "starting_structure": "a calculated one, made by putting other elements into a structure from the Materials Project or the Crystallography Open Database and relaxing it with the learned potential PET-OMat"}, "values": {"band_gap_eV": 0.0}, "ground_state": {"method": "r²SCAN", "program": "dft", "energy_above_hull_meV_per_atom": 32, "band_gap_eV": 0.0, "magnetic_order": "none"}, "notes_on_the_results": {"notes": ["The remaining notes are on the crystal's structure and ground state.", "Another structure of this formula, one built by analogy with a form of MgNiGe, in space group Pnma, lies 12 meV per atom below the crystal."]}, "run_times": {"this_property": ["HSE06 single point with band energies (6 atoms, 243 k-points, bands at 10 k-points): 15 s on 16 vCPUs (AMD EPYC)."]}}